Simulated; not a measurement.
{"formula": "CaFeO(AsO4)", "space_group": "P2_12_12_1", "property": "band gap and magnetic moments under pressure", "method": {"name": "r²SCAN+U (U = 2.5 eV on Fe), from cells of slightly less and more volume with the shape and atoms relaxed, at 0 K", "program": "dft", "known_error": "In our tests of r²SCAN on nine mostly stiff crystals without moments, the gap's dE/d ln V was on average 1.0 eV from the measured one and its dE/dP 7 meV per GPa, though a soft crystal's error per GPa can be many times that, and those tests say nothing of a magnet's slopes."}, "notes": ["The remaining notes are on the crystal's structure and ground state.", "In our tests on oxides, the gap in r²SCAN with a U missed measured ones by 0.5 eV on average, and was about as often too wide as too narrow.", "r²SCAN+U can choose the wrong magnetic order, or give one to a crystal that really has none."], "structure": {"cell": {"a": 5.905, "b": 7.614, "c": 8.938}, "sites": [["Ca", "4a", 0.0207, 0.1573, 0.1648], ["Fe", "4a", 0.247, 0.2601, 0.5072], ["As", "4a", 0.0218, 0.6017, 0.6943], ["O", "4a", 0.0097, 0.136, 0.4178], ["O", "4a", 0.0092, 0.9237, 0.9215], ["O", "4a", 0.099, 0.7645, 0.5785], ["O", "4a", 0.231, 0.1332, 0.7194], ["O", "4a", 0.2423, 0.577, 0.8137]], "relaxed_in": "r²SCAN+U (U = 2.5 eV on Fe)", "starting_structure": "a calculated one from the Materials Project"}, "values": {"gap_slope_with_pressure_meV_per_GPa": -17.5, "gap_slope_with_log_volume_eV": 1.28, "least_direct_gap_slope_with_log_volume_eV": 1.44, "log_moment_slope_with_log_volume": 0.05, "hydrostatic_bulk_modulus_GPa": 73.5}, "ground_state": {"method": "r²SCAN+U", "program": "dft", "energy_above_hull_meV_per_atom": 49, "band_gap_eV": 2.37, "magnetic_order": "antiferromagnetic"}, "notes_on_the_results": {"notes": ["With 2% less and more volume (steps of 0.02 in ln V), and the shape and atoms relaxed, in the same magnetic order, the pressure changes by +1.56 and −1.37 GPa, which is a bulk modulus of 73.5 GPa. Each 1% of volume changes a by 0.20%, b by 0.63% and c by 0.18%.", "The r²SCAN+U gap changes by −25 meV when squeezed and by +26 meV when stretched, so dE/d ln V is 1.28 eV and dE/dP is −17.5 meV per GPa.", "The least direct gap changes by −29 meV when squeezed and by +29 meV when stretched, so its dE/d ln V is 1.44 eV and its dE/dP is −19.6 meV per GPa.", "The integral of the spin density's size, which is 0.57 μB per atom, changes by −0.10% when squeezed and by +0.10% when stretched, so d ln m/d ln V is 0.05."]}, "run_times": {"this_property": ["r²SCAN+U relaxation in a fixed cell, 6 runs (32 atoms, 120 k-points, spin-polarised): from 59 s (2 steps) to 7.0 min (5 steps) on 16 vCPUs, summing to 24 min.", "r²SCAN+U single point with band energies, 3 runs (32 atoms, 120 k-points, spin-polarised): from 2.0 min (bands at 36 k-points) to 3.6 min (bands at 58 k-points) on 16 vCPUs (Intel Xeon), summing to 8.0 min.", "Together these used 8.6 vCPU-hours."]}}